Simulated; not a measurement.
{"formula": "Ti2NbRh", "space_group": "P4/mmm", "property": "plasma frequency and Fermi velocity", "method": {"name": "r²SCAN", "program": "The DFT code and BoltzTraP2 26.3.1", "known_error": "In our tests on 28 metals, its plasma frequencies missed the measured ones by 13% in the median and were mostly too high, most of all in the magnets Fe and FeSn, at 1.7 and 2.6 times the measured."}, "notes": ["BoltzTraP2 interpolated the bands from 288 irreducible k-points. The sums over the Fermi surface are at 300 K, without spin–orbit coupling. The plasma frequency is Drude's, unscreened. All electrons are taken to have one mean free path λ, which isn't calculated. Correlations that make electrons heavier are left out."], "structure": {"cell": {"a": 3.112, "c": 6.586}, "sites": [["Ti", "2g", 0, 0, 0.2633], ["Nb", "1c", 0.5, 0.5, 0], ["Rh", "1d", 0.5, 0.5, 0.5]], "relaxed_in": "r²SCAN", "starting_structure": "a calculated one from the Alexandria database"}, "values": {"plasma_frequency_eV": 4.88, "rms_fermi_velocity_1e5_m_per_s": 3.73, "resistivity_times_mean_free_path_1e-16_ohm_m2": 8.54, "lowest_plasma_frequency_eV": 3.42, "highest_plasma_frequency_eV": 5.47, "resistivity_times_mean_free_path_along_best_axis_1e-16_ohm_m2": 6.98, "resistivity_times_mean_free_path_along_worst_axis_1e-16_ohm_m2": 15.5}, "ground_state": {"method": "r²SCAN", "program": "dft", "energy_above_hull_meV_per_atom": 49, "magnetic_order": "none"}, "notes_on_the_results": {"notes": ["The plasma frequency is 5.47 eV in the ab plane and 3.42 along c, with a root mean square of 4.88. On their own k-mesh, these sums have 1.05 states per eV and atom at the Fermi level.", "The resistivity times λ is 6.98 × 10⁻¹⁶ Ω m² in the ab plane and 15.5 along c, with a harmonic mean of 8.54."]}, "run_times": {"this_property": ["r²SCAN single point with band energies, 3 runs (4 atoms, 648 k-points): from 8 s (bands at 126 k-points) to 8 s (bands at 320 k-points) on 4 vCPUs (AMD EPYC), summing to 24 s.", "BoltzTraP2, band interpolation and Boltzmann transport, 2 runs (4 atoms, 6 bands): 4 s (126 irreducible k-points) and 7 s (288 irreducible k-points) on 4 vCPUs (AMD EPYC).", "Together these used 2.3 vCPU-minutes."]}}